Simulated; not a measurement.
{"formula": "CsCd2F6", "space_group": "P-31m", "property": "relaxed structure and formation energy", "method": {"name": "r²SCAN", "program": "dft", "known_error": "On oxides and halides in our tests, it missed measured formation enthalpies by 0.07 eV per atom and volumes by 1% on average. Its competing phases and elements may have used any of our builds. Put on one zero, their energies agreed within 0.13 meV per atom in nine of ten, but about one magnetic run in fifty ended in another state."}, "notes": ["A learned potential took the relaxation's first steps, and DFT finished it. No distortion of lower symmetry was looked for, except any that an order of spins or orbitals brings, so the crystal may be unstable against one.", "The hull is built from a list of measured and predicted phases of these elements, in the same method. Most of those were relaxed by a learned potential and then loosely by DFT, which in a few left the potential's cell as it was.", "The formation energy is relative to bcc Cs, hcp Cd and F₂ molecules.", "Our list of phases has no other structure of this formula, so none was compared.", "r²SCAN can give a metal moments that are too large, or that the real one lacks, and can choose the wrong order."], "caution": "Some of these results are doubtful; see the notes after them.", "structure": {"cell": {"a": 5.907, "c": 6.308}, "sites": [["Cs", "1a", 0, 0, 0], ["Cd", "2d", "1/3", "2/3", 0.5], ["F", "6k", 0.3908, 0, 0.3108]], "relaxed_in": "r²SCAN", "before_relaxation": {"source": "a calculated one from the Alexandria database", "space_group": "P-31m", "cell": {"a": 6.02, "c": 6.317}, "sites": [["Cs", "1a", 0, 0, 0], ["Cd", "2d", "1/3", "2/3", 0.5], ["F", "6k", 0.3878, 0, 0.3084]]}}, "values": {"formation_energy_eV_per_atom": -2.264, "energy_above_hull_meV_per_atom": 93, "cohesive_energy_eV_per_atom": 3.16, "band_gap_eV": 0.0, "states_at_fermi_level_per_eV_per_atom": 0.48, "unenhanced_sommerfeld_coefficient_mJ_per_K2_per_mol_of_atoms": 1.13, "density_g_per_cm3": 4.11, "volume_Å3_per_atom": 21.18, "magnetic_order": "ferromagnetic", "kind_of_order_is_decided_in_this_method": false, "net_moment_μB_per_formula_unit": 1.0, "dimensions_of_bonding": 3, "is_polar": false, "nearest_neighbours_Å": {"Cd–F": 2.18, "Cs–F": 3.03}, "neighbours": {"Cs": "6 F at 3.03 Å [CsF₆ octahedron, angles 83 to 97°]", "Cd": "6 F at 2.18 Å [CdF₆ octahedron, angles 77 to 99°]", "F": "2 Cd at 2.18 Å (103° apart) and 1 Cs at 3.03 Å"}, "shortest_distances_of_other_pairs_Å": {"Cd–Cd": 3.41}, "lowest_mixture_of_other_formulas": [{"formula": "CdF2", "space_group": "Fm-3m", "share_of_atoms": 0.5, "formation_energy_eV_per_atom": -2.495, "structure_is_from": "the Materials Project"}, {"formula": "CsCdF3", "space_group": "Pm-3m", "share_of_atoms": 0.278, "formation_energy_eV_per_atom": -2.729, "structure_is_from": "the Materials Project"}, {"formula": "CsF3", "space_group": "R-3m", "share_of_atoms": 0.222, "formation_energy_eV_per_atom": -1.58, "structure_is_from": "our own calculations"}], "energy_above_that_mixture_meV_per_atom": 93}, "notes_on_the_results": {"notes": ["The states at the Fermi level are averaged over about 0.1 eV. Its bands overlap so little that this average may be what gives it most of them, so they and the Sommerfeld coefficient are only rough.", "Through its 6 F, Cd shares edges with 3 Cd. That count leaves out Cs.", "The relaxed crystal is itself among the listed phases, one from Alexandria.", "The magnetic order is undecided, since a rougher run with opposed spins, which are slight within the atomic spheres, ended near or below parallel spins and wasn't followed up.", "Any gap is under 0.05 eV, as the valence and conduction bands touch or nearly do. The crystal's carriers and moments are those of holes in its anions' p bands. A functional without exact exchange spreads such holes too far, and so can a hybrid on the same symmetric structure. A real crystal would probably trap them, on single anions or in bonds between two, and not be a magnetic metal."]}, "run_times": {"relaxation_and_ground_state": ["The learned potential PET-MAD, first guess at the structure, which DFT may not use (9 atoms): 9 s on 4 vCPUs (AMD EPYC).", "r²SCAN single point, 11 runs: from 9 s (9 atoms, 4×4×4 k-mesh, spin-polarised) to 26 s (18 atoms, 75 k-points, spin-polarised, light settings) on 4 vCPUs (Intel Xeon), summing to 2.8 min.", "r²SCAN single point, 3 runs (spin-polarised): from 6 s (18 atoms, 90 k-points, light settings) to 8 s (9 atoms, 648 k-points) on 16 vCPUs (AMD EPYC), summing to 20 s.", "r²SCAN relaxation (9 atoms, 294 k-points, spin-polarised, 6 steps): 18 s on 16 vCPUs (Intel Xeon).", "r²SCAN single point with band energies, 2 runs (9 atoms, 648 k-points, spin-polarised): 11 s (bands at 27 k-points) and 21 s (bands at 138 k-points) on 16 vCPUs (Intel Xeon).", "Together these used 30 vCPU-minutes."]}}